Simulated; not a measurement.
{"formula": "CaAuO2", "space_group": "C2/m", "property": "orbital make-up of the electronic states", "method": {"name": "r²SCAN, with Löwdin's projections of the states", "program": "our DFT code", "known_error": "In our tests on 61 crystals, our DFT code and VASP agreed within 0.05 eV on a centre and 1 point on a share nine times in ten, but another choice of orbitals often changes a share by 10 to 60% of itself, and typically moves a centre by 0.1 eV, or by 0.3 for an early metal's d and 0.7 for a metal's p."}, "notes": ["Our DFT code projects the states on free atoms' orbitals, made orthogonal by Löwdin's method, and our own script averages over energy, so counts and shares are approximate.", "A shell's centre is the mean energy of the middle 80% of its filled states, over all its element's atoms, and its marks are the means around their 10% and 90% points. Its count includes its share of the bonds, so a formally empty shell has one too.", "What a shell has below the lowest energy that is counted, as in the 2s bands of N, O and F, is left out, so its count can be short.", "Energies are from the valence-band top, and states are counted down to −12 eV. A shell may have gaps between its marks, so its centre is a mean and needn't be a level. Weight in a distant band can pull a mark far out, and the centre too.", "The shares of the highest filled and the lowest empty state are means over any states that are degenerate with them. Those within 0.3 eV can differ, since a flatter band nearby can outweigh that state.", "The rest of the states lies in shells that aren't named, such as most elements' outer s, or in no orbital, as between the atoms. Most metals' empty p shells aren't projected on, so their neighbours' counts and shares take in part of that weight.", "The empty d shell of Ca is projected on for the shares, and not for the counts.", "The d shell of Ca is wide enough to take in part of the neighbours' states, so its weight in the filled states can be too high.", "These states are calculated without spin–orbit coupling, which would split Au 5d.", "The remaining notes are on the crystal's structure and ground state.", "In our tests on compounds of Rh, Ir, Pd, Pt or Au with oxygen or a halogen, the gap in r²SCAN was typically 30 to 50% narrower than HSE06's, which may itself be too wide."], "values": {"filled_shells": {"Au 5d": {"electrons_per_atom": 9.1, "centre_eV": -3.42, "lower_mark_eV": -6.1, "upper_mark_eV": -1.1}, "O 2p": {"electrons_per_atom": 5.1, "centre_eV": -3.21, "lower_mark_eV": -6.1, "upper_mark_eV": -1.0}}, "shares_within_0.3_eV_of_the_valence_band_top_percent": {"Au 5d": 38, "O 2p": 36, "Ca 3d": 2, "the rest": 25}, "shares_within_0.3_eV_of_the_conduction_band_bottom_percent": {"O 2p": 44, "Au 5d": 40, "Ca 3d": 5, "the rest": 12}, "shares_of_the_highest_filled_state_percent": {"Au 5d": 37, "O 2p": 35, "Ca 3d": 1, "the rest": 26}, "shares_of_the_lowest_empty_state_percent": {"O 2p": 41, "Au 5d": 38, "Ca 3d": 7, "the rest": 14}}, "structure": {"cell": {"a": 6.838, "b": 9.552, "c": 3.443, "beta": 89.82}, "sites": [["Ca", "4e", 0.25, 0.25, 0], ["Au", "2c", 0, 0, 0.5], ["Au", "2d", 0, 0.5, 0.5], ["O", "4h", 0, 0.213, 0.5], ["O", "4i", 0.2497, 0, 0.8154]], "relaxed_in": "r²SCAN", "starting_structure": "a calculated one from the Alexandria database"}, "ground_state": {"method": "r²SCAN", "program": "our DFT code", "energy_above_hull_meV_per_atom": 84, "magnetic_order": "none"}, "run_times": {"this_property": ["Our DFT code, r²SCAN single point with density of states, 2 runs (8 atoms, 175 k-points, 1,600-point k-mesh for the density of states): 14 s each on 16 vCPUs (AMD EPYC).", "Of these, the runs added for the analysis of the shells (methods run: r²SCAN) used 3.7 vCPU-minutes.", "Of these, the runs added for the analysis of the band edges (methods run: r²SCAN) used 3.7 vCPU-minutes.", "A calculation may also rest on runs that weren't added for it."]}}